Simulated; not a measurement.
{"formula": "La2Rh2Ga", "space_group": "Cmce", "property": "surface energy and work function", "of": {"face": "(1 1 0)", "terminations": ["Ga, with LaRh at 0.80 Å beneath it as cut", "LaRh, with LaRh at 0.98 Å beneath it as cut"]}, "method": {"name": "r²SCAN on a slab", "program": "dft", "known_error": "In our r²SCAN tests, work functions were 0.2 eV too low on average and up to 0.7 (37 faces of 16 crystals), and five elements' mean surface energies within 21% of measurement; compounds' are untested."}, "notes": ["The surface stress is rough: in our test on one face of a metal, it went from 0.8 to 1.9 N/m with the mesh and the thickness.", "The cut breaks 14.1 La–Ga (3.38 to 3.56 Å), 14.1 La–Rh (2.92 to 3.28 Å), 11.7 La–La (3.54 to 3.77 Å), 4.7 Rh–Ga (2.55 Å) and 4.7 Rh–Rh (2.98 Å) bonds per nm², for the two new faces together.", "The slab's two sides differ, so its energy and stress are their means, and any pair of numbers is in the order of the terminations.", "The slab is bare and stoichiometric. A learned potential (PET-OMat) chose its cut and starting positions, from which r²SCAN relaxed it, with its middle held. A reconstruction may have been missed, and no other thickness was tried."], "caution": "The crystal's structure or ground state is in some doubt; see the notes after the results.", "values": {"mean_surface_energy_J_per_m2": 1.06, "work_function_eV": [3.27, 2.81], "mean_tensile_surface_stress_averaged_over_directions_N_per_m": 0.9, "outer_atoms_move_out_from_slab_middle_A": [{"Ga": -0.26}, {"La": -0.07, "Rh": -0.49}]}, "structure": {"cell": {"a": 5.969, "b": 10.304, "c": 7.172}, "sites": [["La", "8f", 0, 0.1603, 0.4107], ["Rh", "8e", 0.25, 0.4004, 0.25], ["Ga", "4a", 0, 0, 0]], "relaxed_in": "r²SCAN", "starting_structure": "a calculated one from the Open Quantum Materials Database", "slab": {"atoms": 30, "thickness_A": 15.5, "surface_cell": {"a": 5.95, "b": 7.17, "gamma": 90.0}}}, "ground_state": {"method": "r²SCAN", "program": "dft", "energy_above_hull_meV_per_atom": 21, "magnetic_order": "none"}, "notes_on_the_results": {"notes": ["Another cut of this face gives 1.05 J/m².", "The remaining notes are on the crystal's structure and ground state.", "Another structure of this formula, one from Alexandria in space group C2/c, lies 19 meV per atom below the crystal."]}, "run_times": {"this_property": ["The learned potential PET-OMat, screening and relaxations of candidate slabs, 3 runs (at most 112 atoms): from 39 s (1 face) to 6.6 min (13 faces) on 16 vCPUs (AMD EPYC), summing to 8.9 min.", "r²SCAN relaxation in a fixed cell, 6 runs (cell with vacuum): from 2.8 min (30 atoms, 42 k-points, 5 steps) to 1.7 h (60 atoms, 24 k-points, 13 steps) on 16 vCPUs, summing to 3.3 h.", "r²SCAN single point, 11 runs: from 27 s (10 atoms, 10×10×10 k-mesh) to 7.5 min (40 atoms, 60 k-points, cell with vacuum) on 16 vCPUs, summing to 28 min.", "Together these used 63 vCPU-hours.", "These runs were for 6 cuts of its faces together."]}}